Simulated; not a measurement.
{"formula": "LiNiO2", "space_group": "C2/m", "property": "magnetic ordering temperature, exchange couplings and magnons", "method": {"name": "r²SCAN+U (U = 2.4 eV on Ni) fit to collinear orders' energies, with a classical Monte Carlo", "program": "The DFT code and UppASD 6.0.2", "known_error": "On oxides and fluorides with a U it was mostly too low, and came within a quarter of the measured ordering temperature for 7 of 9 in our first test but only 1 of 11 in a second, where it gave 0.1 to 2 times the measured one, and it was far too high for a ferromagnetic iodide."}, "notes": ["The couplings are from the energies of collinear orders, with the relaxed crystal held. 28 runs were made, in cells of up to 32 atoms. The k-meshes have 72 to 280 points.", "The magnons are from linear spin-wave theory without anisotropy.", "The Curie–Weiss temperature is much rougher than an ordering temperature, and can have the wrong sign where couplings compete.", "A coupling's neighbours are the number of such pairs that an atom of its first site has, on average.", "With the same couplings, quantum spins S would have mean-field and Curie–Weiss temperatures (S + 1)/S times as large as these classical ones.", "With a U the couplings and magnons may still be too strong. Classical spins order too low, which can hide that in the temperature.", "The remaining notes are on the crystal's structure and ground state.", "In our tests on oxides, the gap in r²SCAN with a U missed measured ones by 0.5 eV on average, and was about as often too wide as too narrow.", "r²SCAN+U can choose the wrong magnetic order, or give one to a crystal that really has none.", "With a U, an order of the d orbitals can distort a crystal far more than it really does."], "values": {"neel_temperature_K": 39, "mean_field_temperature_K": 51, "curie_weiss_temperature_K": -0.4, "model_keeps_the_order": true, "magnon_bandwidth_meV": 41, "fastest_magnon_speed_km_per_s": 7.7, "slowest_magnon_speed_km_per_s": 4.5, "mean_spins_with_what_they_induce_μB": {"Ni": 1.0}, "chief_couplings": [{"pair": "Ni–Ni", "distance_Å": 2.77, "neighbours": 2, "spins": "parallel", "J_meV": 1.9}, {"pair": "Ni–Ni", "distance_Å": 2.91, "neighbours": 4, "spins": "opposed", "J_meV": -1.63}, {"pair": "Ni–Ni", "distance_Å": 5.13, "neighbours": 2, "spins": "parallel", "J_meV": -0.07}, {"pair": "Ni–Ni", "distance_Å": 5.55, "neighbours": 2, "spins": "parallel", "J_meV": -0.1}, {"pair": "Ni–Ni", "distance_Å": 5.8, "neighbours": 4, "spins": "parallel", "J_meV": 0.44}, {"pair": "Ni–Ni", "distance_Å": 5.83, "neighbours": 4, "spins": "parallel", "J_meV": 0.29}, {"pair": "Ni–Ni", "distance_Å": 6.32, "neighbours": 4, "spins": "opposed", "J_meV": 0.08}, {"pair": "Ni–Ni", "distance_Å": 6.32, "neighbours": 4, "spins": "parallel", "J_meV": 0.03}, {"pair": "Ni–Ni", "distance_Å": 6.66, "neighbours": 4, "spins": "opposed", "J_meV": -0.1}]}, "measured": ["Measurements find no magnetic order, by muon spin relaxation, on a polycrystal, for the crystal whose published structure has space group R-3m (with disordered, slowly fluctuating moments below 12 K; Bonda et al., arXiv:0807.4651, 2008).", "The measured Weiss temperature is 29 K, with a little nickel in lithium's place, from the magnetic susceptibility, on a powder, for the crystal whose published structure has space group R-3m (Bonda et al., arXiv:0807.4651, 2008).", "A measured Weiss temperature is the intercept of a fit, and depends on the range that is fitted and on the crystal field as well as on the exchange.", "Measured on LiNiO2 (R-3m): Curie-Weiss temperature 30 K (slightly Ni-rich Li1-zNi1+zO2, z about 0.027; fit 50 K to room temperature, magnetic susceptibility)."], "structure": {"cell": {"a": 5.126, "b": 2.774, "c": 5.091, "beta": 112.36}, "sites": [["Li", "2a", 0, 0, 0], ["Ni", "2d", 0, 0.5, 0.5], ["O", "4i", 0.2259, 0, 0.7264]], "relaxed_in": "r²SCAN+U (U = 2.4 eV on Ni)", "starting_structure": "a calculated one from the Materials Project"}, "ground_state": {"method": "r²SCAN+U", "program": "dft", "energy_above_hull_meV_per_atom": 6, "magnetic_order": "antiferromagnetic"}, "notes_on_the_results": {"notes": ["They are fitted to E = −Σ J e·e over pairs of unit vectors, so a positive J favours parallel spins. There are 13 couplings, out to 6.7 Å, which take in those of longer bonds. Of the couplings, 4 are too small to tell from none, and taken as none. The fit misses the energies by 0.07 meV per spin, where those energies span 10 meV per spin.", "All of one atom's couplings add up to: Ni +13.1 meV. In such a sum each counts as positive where it favours this order. In the model, parallel spins lie 6.6 meV per spin above this order, with the structure held.", "In the model this order is stable against every small turn, so no spiral, canting or other order lies lower.", "The remaining notes are on the crystal's structure and ground state.", "The crystal's relaxation began in space group R-3m with 4 atoms in the primitive cell, and didn't keep that symmetry."]}, "run_times": {"this_property": ["r²SCAN+U single point, 2 runs (8 atoms, 280 k-points, spin-polarised): 8 to 10 s each on 4 vCPUs (AMD EPYC).", "r²SCAN+U single point, 26 runs (spin-polarised): from 8 s (16 atoms, 144 k-points) to 31 s (32 atoms, 75 k-points) on 16 vCPUs (AMD EPYC), summing to 6.3 min.", "UppASD, classical Heisenberg Monte Carlo temperature scan with the model's ground state and spin waves (2 spins and 30 couplings per cell, supercells of some thousands of spins): 21 s on 16 vCPUs (AMD EPYC).", "Together these used 1.8 vCPU-hours."]}}